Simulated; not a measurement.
{"material": "amorphous SiO₂/largely crystalline HfO₂ with an oxide layer of 75% Nd and 25% In", "family": "dipole layers between amorphous silica and largely crystalline hafnia", "design": {"dopant": "In", "codopant": "Nd", "share": 75}, "added_cations_1e14_per_cm2": {"In": 1.81, "Nd": 5.44}, "method": "Learned potentials made this structure. NEP89 quenched the two films, and PET-MAD relaxed them, and then, with every mass set to 25 u, melted the middle of the stack at 5000 K, held it at 3200 K for 4.5 ps, cooled it to 1400 K in 9 ps and then to 100 K, and relaxed it. r²SCAN in our DFT code at 500 eV (PAW, Γ point, dipole correction) then relaxed it for up to 12 steps, towards 0.12 eV/Å. Atoms tagged 0 stayed where the potentials put them, and those tagged 2 moved as one body. The undoped stacks' and crystalline oxides' values were calculated beforehand in our DFT code, with the same PAW files. A threshold shift is the vacuum step of a blank, which is the same stack with a layer of HfO₂, less this stack's. The learned potential is poor for open 4f shells, so it melted La in place of Nd, and only the DFT relaxation tells the two apart. There Nd is trivalent, with its 4f electrons held in the core, so their levels are left out of the gap.", "check_against_measurements": "This method missed its check: for six elements, differences between mean shifts were 0.32 V off, where 0.25 was allowed and predicting no change gives 0.44. That supports a large change's direction, and not its size. The other quantities are unchecked. No measured shift was compared for In. No measured shift was compared for Nd.", "limits": "There is no silicon channel, gate metal or fixed charge, and the layer was put at the interface by hand. The potentials have no explicit long-range electrostatics. PET-MAD's energies favour large dipoles more than r²SCAN's do, so it probably exaggerates differences between layers. The slab's free faces can set its gap. The melt's height is fixed by an assumed volume for each oxide, which the added thickness mostly repeats.", "note": "This is one small glass. Its step scatters from glass to glass by 0.6 to 1.2 V, depending on the layer, so only the mean of many is a prediction. A state's shares are as our DFT code divides it among the atoms, and another division would give other shares.", "caution": "Some of these results are doubtful; see the notes after them.", "zero_of_the_shifts": "The blank only adds HfO₂ to HfO₂, which should shift nothing, yet its vacuum step lies 0.26 ± 0.05 V from that of the stack with no layer, for an unknown cause. So the zero of these shifts is unsure by about that much, and those from the blank were mostly more negative than the measured ones.", "threshold_shift_of_all_cells_V": {"mean": -0.506, "standard_error": 0.07, "cells": 128, "mean_from_the_stack_with_no_layer": -0.242}, "r2SCAN": {"vacuum_step_hafnia_less_silica_eV": -1.082, "slab_gap_eV": 3.808, "highest_filled_state_shares": {"O": 0.96, "Si": 0.0, "Hf": 0.03, "Nd": 0.01, "In": 0.0}, "lowest_empty_state_shares": {"O": 0.58, "Si": 0.04, "Hf": 0.03, "Nd": 0.05, "In": 0.28}, "threshold_shift_V": -0.74, "largest_force_left_eV_per_angstrom": 0.249, "dopants": {"In": {"effective_coordination_number": 4.98, "oxygen_bond_angstrom": 2.153, "share_of_its_oxygens_on_Si": 0.67, "share_of_its_oxygens_on_Hf": 0.33}, "Nd": {"effective_coordination_number": 5.43, "oxygen_bond_angstrom": 2.392, "share_of_its_oxygens_on_Si": 0.31, "share_of_its_oxygens_on_Hf": 0.66}}, "Si_O_Si_bridges": 40, "oxygens_on_one_Si": 16, "O_O_bonds": 0}, "structure_from_the_learned_potentials": {"cell_angstrom": [10.5, 10.5, 29.0], "elements": "O O Si O O O O O O Si Si Si Si O O Si O Si O O O Si Si O O Si O O Si O O O O Si O Si Si O O Si O O O O O O O O Si O O O Si O O O O Si Si Si Si O Si Si O O O O O Si O O Hf O O Hf O Hf Hf O O O Hf Hf O O Hf O Hf O Hf O O O Hf O Hf O O O O O Hf O O O O O O O O O O O O O O O O Hf O O Hf Hf O O O Hf O O Hf Hf O O O Hf O O Hf Hf O Hf Hf Hf O Nd O O In Nd Nd Nd O Nd O O O In Nd O O O O O", "tags": "11001001010010001110111011101010100111100110100101100101011000010011101021212121212121112222221211111221222211121111211111121122221122221221212211111111111111111111", "positions_angstrom": [[0.716, 3.357, 12.508], [4.207, 8.398, 9.797], [0.344, 5.976, 6.086], [9.718, 9.804, 5.274], [4.873, 2.207, 10.171], [4.152, 6.838, 7.772], [7.251, 0.693, 5.158], [10.457, 7.585, 13.295], [0.529, 8.757, 7.393], [6.488, 9.973, 11.182], [0.458, 9.596, 8.765], [3.5, 6.407, 6.345], [4.671, 4.909, 12.074], [6.832, 5.11, 6.636], [0.654, 3.058, 7.817], [5.507, 4.121, 6.504], [6.74, 10.384, 9.646], [0.358, 0.396, 14.731], [8.0, 5.758, 9.003], [6.113, 8.684, 7.778], [2.315, 2.496, 9.649], [5.436, 3.597, 9.609], [7.948, 4.945, 10.401], [4.323, 5.068, 5.889], [0.663, 9.4, 15.329], [2.942, 9.17, 10.506], [3.534, 8.959, 14.716], [5.189, 3.599, 8.012], [0.87, 2.086, 9.06], [5.562, 2.706, 5.632], [4.72, 4.813, 10.444], [8.28, 10.356, 7.362], [9.785, 0.129, 13.443], [6.818, 10.139, 8.045], [4.544, 0.043, 5.242], [3.402, 1.688, 10.542], [1.416, 5.322, 16.039], [6.733, 8.334, 11.243], [9.61, 9.322, 9.603], [5.759, 1.071, 5.795], [3.595, 9.379, 7.393], [3.227, 4.66, 12.701], [7.0, 3.681, 10.076], [9.48, 6.137, 7.015], [3.116, 1.788, 12.119], [8.721, 3.647, 7.366], [3.735, 7.748, 5.383], [1.535, 8.831, 9.767], [0.486, 8.895, 5.758], [10.315, 2.17, 10.275], [9.966, 1.36, 15.66], [1.92, 6.02, 6.563], [4.563, 8.34, 8.197], [8.78, 2.426, 12.352], [1.916, 9.595, 5.314], [5.786, 3.96, 12.762], [0.292, 7.362, 5.189], [6.575, 7.101, 12.312], [8.445, 1.021, 13.045], [8.717, 0.44, 5.89], [3.476, 9.358, 5.764], [0.119, 4.393, 5.607], [10.071, 3.192, 6.601], [9.991, 3.125, 11.532], [9.642, 1.796, 5.889], [0.574, 0.648, 8.389], [2.713, 8.993, 12.103], [3.216, 0.186, 10.067], [5.253, 10.425, 12.017], [8.234, 5.179, 7.503], [5.086, 6.478, 12.512], [5.866, 0.78, 7.392], [6.707, 5.941, 22.315], [1.737, 4.806, 17.587], [4.958, 7.054, 22.024], [7.24, 4.613, 17.366], [6.706, 4.568, 23.787], [5.278, 4.15, 19.837], [1.46, 3.277, 23.415], [3.421, 8.519, 19.571], [3.209, 4.568, 23.786], [8.1, 6.547, 17.36], [8.458, 8.527, 23.411], [1.311, 8.033, 19.834], [1.461, 9.782, 21.828], [1.042, 9.742, 18.916], [8.904, 2.681, 19.667], [9.978, 0.868, 20.26], [3.207, 5.941, 22.312], [3.208, 9.818, 23.787], [10.208, 0.694, 22.311], [10.208, 4.57, 23.788], [3.208, 2.127, 23.842], [6.708, 7.377, 23.84], [1.852, 4.496, 19.559], [1.46, 4.532, 21.831], [8.136, 1.088, 16.311], [0.49, 3.018, 19.587], [7.437, 1.382, 14.264], [6.617, 0.62, 20.207], [7.205, 7.563, 13.709], [8.456, 4.532, 21.832], [8.458, 3.277, 23.414], [0.341, 5.828, 20.06], [10.208, 2.129, 23.839], [3.207, 7.377, 23.837], [4.958, 1.806, 22.024], [10.208, 7.38, 23.839], [8.104, 9.654, 16.557], [1.907, 1.285, 17.536], [9.066, 4.314, 18.338], [8.456, 9.782, 21.827], [1.549, 3.946, 15.2], [9.718, 7.88, 19.412], [3.35, 5.856, 20.139], [3.182, 0.709, 20.253], [8.458, 7.056, 22.023], [7.538, 6.023, 11.55], [6.281, 5.905, 20.19], [2.328, 3.09, 13.587], [6.122, 8.616, 19.311], [6.927, 3.28, 19.314], [4.903, 10.225, 19.629], [6.708, 0.691, 22.314], [6.888, 4.968, 15.406], [5.348, 5.1, 17.987], [10.207, 9.82, 23.78], [1.459, 8.527, 23.411], [4.958, 9.779, 21.83], [1.46, 1.809, 22.024], [9.944, 6.225, 18.215], [1.402, 1.126, 19.414], [4.959, 4.53, 21.829], [6.709, 2.127, 23.84], [6.709, 9.818, 23.786], [4.958, 8.525, 23.413], [4.357, 1.814, 14.576], [8.458, 1.808, 22.023], [3.208, 0.691, 22.315], [5.946, 3.201, 14.606], [1.458, 7.057, 22.022], [4.875, 7.102, 19.105], [10.207, 5.942, 22.315], [4.959, 3.276, 23.413], [1.74, 1.079, 14.249], [9.367, 8.379, 11.505], [4.378, 4.183, 15.353], [4.511, 0.28, 17.771], [3.765, 0.118, 13.438], [3.712, 2.44, 16.974], [2.688, 9.235, 17.047], [4.856, 6.439, 15.34], [1.34, 7.316, 18.035], [8.923, 7.769, 15.334], [8.636, 1.427, 18.202], [6.738, 2.656, 16.519], [9.42, 4.511, 10.899], [1.84, 8.028, 13.91], [8.328, 9.634, 19.272], [7.873, 10.449, 11.953], [2.372, 6.475, 15.346], [3.5, 3.262, 19.309], [4.46, 7.557, 17.221], [10.418, 5.993, 16.149]]}, "structure_after_r2SCAN": {"cell_angstrom": [10.5, 10.5, 29.0], "elements": "O O Si O O O O O O Si Si Si Si O O Si O Si O O O Si Si O O Si O O Si O O O O Si O Si Si O O Si O O O O O O O O Si O O O Si O O O O Si Si Si Si O Si Si O O O O O Si O O Hf O O Hf O Hf Hf O O O Hf Hf O O Hf O Hf O Hf O O O Hf O Hf O O O O O Hf O O O O O O O O O O O O O O O O Hf O O Hf Hf O O O Hf O O Hf Hf O O O Hf O O Hf Hf O Hf Hf Hf O Nd O O In Nd Nd Nd O Nd O O O In Nd O O O O O", "tags": "11001001010010001110111011101010100111100110100101100101011000010011101021212121212121112222221211111221222211121111211111121122221122221221212211111111111111111111", "positions_angstrom": [[0.834, 3.482, 12.317], [4.227, 8.426, 9.796], [0.344, 5.976, 6.086], [9.718, 9.804, 5.274], [4.882, 2.243, 10.182], [4.152, 6.838, 7.772], [7.251, 0.693, 5.158], [10.37, 7.589, 13.3], [0.529, 8.757, 7.393], [6.503, 9.994, 11.167], [0.458, 9.596, 8.765], [3.5, 6.407, 6.345], [4.667, 4.973, 12.038], [6.832, 5.11, 6.636], [0.654, 3.058, 7.817], [5.507, 4.121, 6.504], [6.738, 10.41, 9.636], [0.433, 0.431, 14.702], [7.946, 5.789, 8.971], [6.113, 8.684, 7.778], [2.309, 2.51, 9.688], [5.446, 3.622, 9.608], [7.967, 4.973, 10.361], [4.323, 5.068, 5.889], [0.694, 9.414, 15.258], [2.958, 9.202, 10.494], [3.486, 8.777, 14.668], [5.189, 3.599, 8.012], [0.883, 2.082, 9.057], [5.562, 2.706, 5.632], [4.721, 4.861, 10.413], [8.28, 10.356, 7.362], [9.883, 0.2, 13.339], [6.818, 10.139, 8.045], [4.544, 0.043, 5.242], [3.417, 1.738, 10.596], [1.176, 5.256, 15.916], [6.847, 8.366, 11.225], [9.634, 9.297, 9.613], [5.759, 1.071, 5.795], [3.595, 9.379, 7.393], [3.213, 4.9, 12.697], [7.01, 3.704, 10.068], [9.48, 6.137, 7.015], [3.224, 1.876, 12.194], [8.721, 3.647, 7.366], [3.735, 7.748, 5.383], [1.59, 8.87, 9.709], [0.486, 8.895, 5.758], [10.301, 2.149, 10.249], [9.97, 1.343, 15.613], [1.92, 6.02, 6.563], [4.563, 8.34, 8.197], [8.873, 2.543, 12.344], [1.916, 9.595, 5.314], [5.667, 3.906, 12.723], [0.292, 7.362, 5.189], [6.668, 7.123, 12.285], [8.536, 1.115, 12.971], [8.717, 0.44, 5.89], [3.476, 9.358, 5.764], [0.119, 4.393, 5.607], [10.071, 3.192, 6.601], [10.055, 3.204, 11.444], [9.642, 1.796, 5.889], [0.574, 0.648, 8.389], [2.683, 9.016, 12.084], [3.237, 0.232, 10.135], [5.253, 10.353, 12.008], [8.234, 5.179, 7.503], [5.181, 6.509, 12.516], [5.866, 0.78, 7.392], [6.644, 5.773, 22.15], [1.389, 4.72, 17.463], [4.895, 6.887, 21.859], [7.081, 4.549, 17.282], [6.643, 4.4, 23.622], [5.107, 3.974, 19.681], [1.397, 3.11, 23.25], [3.38, 8.343, 19.416], [3.146, 4.4, 23.621], [7.971, 6.436, 17.22], [8.395, 8.36, 23.246], [1.208, 7.927, 19.711], [1.398, 9.615, 21.663], [1.022, 9.627, 18.769], [8.791, 2.578, 19.583], [9.911, 0.711, 20.098], [3.144, 5.773, 22.147], [3.144, 9.65, 23.622], [10.145, 0.527, 22.146], [10.145, 4.403, 23.623], [3.145, 1.96, 23.677], [6.645, 7.209, 23.675], [1.728, 4.368, 19.392], [1.396, 4.364, 21.666], [8.133, 1.04, 16.222], [0.382, 2.883, 19.449], [7.515, 1.43, 14.178], [6.545, 0.46, 20.056], [7.322, 7.633, 13.644], [8.393, 4.365, 21.667], [8.395, 3.109, 23.25], [0.24, 5.722, 19.943], [10.145, 1.961, 23.674], [3.144, 7.209, 23.672], [4.895, 1.638, 21.859], [10.145, 7.212, 23.674], [8.107, 9.608, 16.504], [1.871, 1.109, 17.345], [8.904, 4.234, 18.286], [8.393, 9.614, 21.662], [1.199, 3.939, 15.01], [9.63, 7.797, 19.243], [3.297, 5.65, 19.984], [3.125, 0.552, 20.088], [8.394, 6.889, 21.858], [7.576, 6.001, 11.552], [6.203, 5.716, 19.993], [2.346, 3.245, 13.565], [6.09, 8.453, 19.134], [6.782, 3.127, 19.217], [4.843, 10.02, 19.497], [6.645, 0.524, 22.149], [6.538, 4.879, 15.33], [5.161, 4.908, 17.838], [10.144, 9.653, 23.616], [1.396, 8.36, 23.246], [4.895, 9.611, 21.665], [1.396, 1.641, 21.859], [9.814, 6.114, 18.108], [1.356, 1.014, 19.228], [4.896, 4.362, 21.664], [6.646, 1.959, 23.675], [6.646, 9.65, 23.621], [4.896, 8.357, 23.248], [4.719, 1.37, 14.736], [8.395, 1.64, 21.858], [3.145, 0.524, 22.15], [5.886, 3.013, 14.51], [1.395, 6.889, 21.857], [4.825, 6.936, 18.928], [10.144, 5.775, 22.15], [4.896, 3.108, 23.248], [1.828, 1.141, 14.26], [9.343, 8.653, 11.64], [4.024, 3.811, 15.057], [4.449, 0.036, 17.631], [3.776, 0.026, 13.459], [3.752, 2.103, 16.849], [2.648, 9.013, 16.973], [4.57, 6.201, 15.16], [1.297, 7.194, 17.933], [8.873, 7.764, 15.3], [8.534, 1.326, 18.118], [6.733, 2.602, 16.426], [9.462, 4.54, 10.75], [1.768, 7.976, 13.835], [8.248, 9.573, 19.105], [7.886, 10.56, 11.907], [2.212, 6.366, 15.289], [3.331, 3.081, 19.079], [4.401, 7.362, 17.044], [10.225, 6.005, 16.025]]}, "notes_on_the_results": {"known_limit": "Where our DFT code holds a lanthanide's 4f shell in the core, it uses pslibrary's PAW files with an added f projector. That projector was set by agreement with VASP, so a repeat in VASP isn't wholly independent. "}, "run_times": ["melt and quench of 2 cells with the learned potential PET-MAD, 64 runs (164 atoms): 2,383 to 6,488 s each on 4 vCPUs (AMD EPYC, Intel Xeon).", "r²SCAN relaxation in our DFT code, 128 runs (164 atoms): 178 to 1,226 s each on 16 vCPUs (AMD EPYC, Intel Xeon).", "HSE06 single point in our DFT code, 4 runs (164 atoms): 500 to 1,017 s each on 16 vCPUs (AMD EPYC, Intel Xeon)."]}